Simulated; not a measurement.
{"formula": "NO3Br", "space_group": "P2_12_12_1", "property": "lattice thermal conductivity", "of": {"temperature_K": 600}, "method": {"name": "the phonons' Boltzmann equation by relaxation times, with three-phonon and isotope scattering, and wave-like tunnelling between branches, on forces from r²SCAN+rVV10", "program": "The DFT code and phono3py 4.13, with our own scripts for the force constants", "known_error": "In our tests near 300 K, some in PBEsol, crystals that were too anharmonic for this method or had imaginary modes came out at 0.3 to 4 times the measured value."}, "notes": ["The crystal is taken as perfectly ordered, and any mixing of its elements on one kind of site, as in a solid solution, would usually lower the conductivity, and greatly if their masses differ widely.", "An element's sites are numbered in the order in which the structure lists them.", "Wavevectors q are in the reciprocal axes of the conventional cell.", "The remaining notes are on the crystal's structure and ground state.", "The gap in r²SCAN+rVV10 is typically 20 to 30% too narrow, by our tests."], "caution": "Some of these results are doubtful; see the notes after them.", "values": {"conductivity_W_per_m_K": null}, "structure": {"cell": {"a": 4.078, "b": 6.507, "c": 11.492}, "sites": [["N", "4a", 0.1722, 0.0131, 0.4719], ["Br", "4a", 0.2394, 0.0202, 0.2308], ["O", "4a", 0.0287, 0.0745, 0.5618], ["O", "4a", 0.0319, 0.0945, 0.3768], ["O", "4a", 0.0988, 0.1008, 0.9669]], "relaxed_in": "r²SCAN+rVV10", "starting_structure": "a calculated one from the Materials Project"}, "ground_state": {"method": "r²SCAN+rVV10", "program": "dft", "energy_above_hull_meV_per_atom": 39, "magnetic_order": "none"}, "notes_on_the_results": {"notes": ["The conductivity isn't settled, since the fitted force constants give imaginary phonons, among them one of 14i cm⁻¹ at q = (0, 0, 1/4) (in the Brillouin zone of P2_12_12_1), with 56% of its kinetic energy on Br and 35% on O (12% on O2 and 11% on O1), so the crystal may be unstable at 0 K in this method, though the error from the fit or the k-points can be as large in a soft mode.", "With the imaginary modes simply left out, phono3py gives 1.6 W/(m K) at 600 K, as a mean over directions, with principal values from 0.44 to 4.0. That is by relaxation times and tunnelling, and without four-phonon scattering. It may be far off, and counts as no value. In our test in DFT, five real crystals with modes of up to 110i cm⁻¹ came out at 0.3 to 1.9 times their measured conductivities.", "In its harmonic spectrum, by frozen waves, a mode at Γ or on the zone's boundary is too soft, beside the calculation's noise, to be sure of its frequency or that it's real."]}, "run_times": {"this_property": ["Drawing of randomly displaced supercells: 2 s on 4 vCPUs (Intel Xeon).", "r²SCAN+rVV10 single point, 70 runs: from 6 s (60 atoms, 4 k-points) to 22 s (100 atoms, 6 k-points) on 16 vCPUs (AMD EPYC), summing to 11 min.", "r²SCAN+rVV10 single point, 4 runs (60 atoms, 3 k-points): 10 to 11 s each on 4 vCPUs (AMD EPYC), summing to 42 s.", "r²SCAN DFPT permittivity and Born charges with their ground state (20 atoms, 60 k-points, further k-points of its own for the field's response): 63 s on 16 vCPUs (AMD EPYC).", "phono3py, harmonic phonons, after a fit of force constants to given forces (20 atoms, 385 q-points): 2.1 min on 16 vCPUs (AMD EPYC).", "phono3py, phonon Boltzmann transport by relaxation times with three-phonon scattering, after a fit of force constants to given forces (20 atoms, 385 q-points): 4.2 min on 16 vCPUs (AMD EPYC).", "Together these used 4.8 vCPU-hours."]}}